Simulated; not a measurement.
{"formula": "CeU4O10", "space_group": "R-3m", "property": "Bader charges", "method": {"name": "r²SCAN+U (U = 1 eV on Ce and 1 eV on uranium), with Bader's analysis of the density", "program": "our DFT code", "known_error": "In our tests on over 100 crystals, our DFT code's and VASP's mean charges of an element differed by 0.01 e in the median, and by about 0.3 e at most, in perchlorates, where our DFT code's match a calculation with all the electrons."}, "notes": ["Sites are numbered by element in the order of the structure's list, and are given only where an element's atoms differ by 0.05 e or more.", "A Bader charge is not an oxidation state: in a salt it's usually smaller, and in an alloy it also counts how the atoms share the space.", "Our own script averages the atoms' charges, and gives any maximum of the density on a bond between two like atoms of a non-metal or metalloid to those atoms.", "Electrons between the atoms, as in an electride, count as an atom's unless the density has a maximum there.", "The values leave out spin–orbit coupling.", "The remaining notes are on the crystal's structure and ground state.", "The ground state's moments on uranium are the spins alone, without the orbital moments that spin–orbit coupling brings. The real moments on uranium, and their order, may be quite different, or they may vanish.", "r²SCAN+U can choose the wrong magnetic order, or give one to a crystal that really has none."], "caution": "The crystal's structure or ground state is in some doubt; see the notes after the results.", "structure": {"cell": {"a": 3.901, "c": 46.688}, "sites": [["Ce", "3a", 0, 0, 0], ["U", "6c", 0, 0, 0.2], ["U", "6c", 0, 0, 0.4001], ["O", "6c", 0, 0, 0.0526], ["O", "6c", 0, 0, 0.1503], ["O", "6c", 0, 0, 0.2491], ["O", "6c", 0, 0, 0.3524], ["O", "6c", 0, 0, 0.4501]], "relaxed_in": "r²SCAN+U (U = 1 eV on Ce and 1 eV on uranium)", "starting_structure": "a calculated one from the Alexandria database"}, "values": {"mean_charges_e": {"Ce": 2.3, "U": 2.67, "O": -1.3}, "charges_of_unlike_sites_e": {"U1": 2.65, "U2": 2.7}, "mean_basin_volumes_Å3": {"Ce": 16.1, "U": 15.9, "O": 12.6}}, "ground_state": {"method": "r²SCAN+U", "program": "our DFT code", "energy_above_hull_meV_per_atom": 13, "magnetic_order": "ferromagnetic", "kind_of_order_is_decided_in_this_method": false}, "notes_on_the_results": {"notes": ["The remaining notes are on the crystal's structure and ground state.", "The magnetic order is undecided, since the lowest states are too close to rank with confidence.", "An order of the f orbitals strains the crystal by up to 0.2% and shifts atoms by up to 0.04 Å, which is averaged out in the structure that is given.", "The ground state's Fermi level lies about 0.6 eV below a gap of about 0.4 eV, with 1 hole between them for every 15 atoms.", "The crystal comes out as a metal with its U, which suits insulators: a U favours moments, and an order of charges or orbitals that would open a gap can be missed."]}, "run_times": {"this_property": ["Our DFT code, r²SCAN+U single point with Bader charges (15 atoms, 768 k-points, spin-polarised): 24 min on 16 vCPUs (Intel Xeon)."]}}